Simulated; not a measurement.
{"formula": "EuPS3", "space_group": "P2_1/c", "property": "band gap", "method": {"name": "HSE06, without phonons or spin–orbit coupling", "program": "our DFT code", "known_error": "In our tests on three rock-salt chalcogenides of divalent europium, HSE06's gap was 1 to 1.5 eV narrower than the measured one, and we have no test on its other compounds."}, "notes": ["The least direct gap is taken within one spin.", "With divalent europium this gap depends on the code: VASP's is usually about 0.3 eV narrower than our DFT code's.", "HSE06's band edges were sought on its k-mesh, at points where the ground state's bands lie at or near their edges, and where its own levels pointed to a narrower gap. So a place that symmetry doesn't fix is usually taken from those bands, and is only rough.", "HSE06 with spin–orbit coupling isn't set up here for magnets.", "Coordinates of k are in the reciprocal axes of the conventional cell.", "The remaining notes are on the crystal's structure and ground state.", "r²SCAN can make the volume of a compound of divalent Eu 5% too small.", "r²SCAN puts europium's filled 4f states too high, so the real gap may be much wider than r²SCAN's.", "r²SCAN can choose the wrong magnetic order, or give one to a crystal that really has none."], "structure": {"cell": {"a": 6.634, "b": 7.555, "c": 11.288, "beta": 124.29}, "sites": [["Eu", "4e", 0.2073, 0.1163, 0.2494], ["P", "4e", 0.132, 0.6071, 0.0661], ["S", "4e", 0.0856, 0.1989, 0.9397], ["S", "4e", 0.2812, 0.6874, 0.9599], ["S", "4e", 0.369, 0.4995, 0.2609]], "relaxed_in": "r²SCAN", "starting_structure": "a measured one from the Crystallography Open Database"}, "values": {"band_gap_eV": 2.75, "gap_type": "indirect, but nearly direct", "valence_top_at": "near k = (0.42, 0.02, −0.67)", "conduction_bottom_at": "zone-boundary point k = (0.5, 0, 0)", "least_direct_gap_eV": 2.77, "least_direct_gap_at": "zone-boundary point k = (0.5, 0, 0)", "band_gap_with_spin_orbit_eV": null}, "ground_state": {"method": "r²SCAN", "program": "our DFT code", "energy_above_hull_meV_per_atom": 0, "band_gap_eV": 0.91, "magnetic_order": "ferromagnetic"}, "notes_on_the_results": {"notes": ["At their nearest, the two edges' k-points lie 0.19 Å⁻¹ apart.", "Both edges belong to the majority spin."]}, "run_times": {"this_property": ["Our DFT code, HSE06 single point with band energies (20 atoms, 16 k-points, bands at 3 k-points, spin-polarised): 86 s on 16 vCPUs (AMD EPYC)."]}}